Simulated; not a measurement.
{"formula": "BaTiNiAs2", "space_group": "I-4m2", "property": "relaxed structure and formation energy", "method": {"name": "r²SCAN", "program": "dft", "known_error": "On compounds other than oxides and halides in our tests, it missed measured formation enthalpies by 0.06 eV per atom and volumes by 1.6% on average. Its competing phases and elements may have used any of our builds. Put on one zero, their energies agreed within 0.13 meV per atom in nine of ten, but about one magnetic run in fifty ended in another state."}, "notes": ["A learned potential took the relaxation's first steps, and DFT finished it. No distortion of lower symmetry was looked for, except any that an order of spins or orbitals brings, so the crystal may be unstable against one.", "The hull is built from a list of measured and predicted phases of these elements, in the same method. Most of those were relaxed by a learned potential and then loosely by DFT, which in a few left the potential's cell as it was.", "In our tests the cohesive energies of 22 transition metals missed by 0.4 eV per atom on average, and a compound carries its elements' errors in proportion.", "Our list of phases has no other structure of this formula, so none was compared."], "caution": "Some of these results are doubtful; see the notes after them.", "values": {"formation_energy_eV_per_atom": -1.047, "energy_above_hull_meV_per_atom": 0, "cohesive_energy_eV_per_atom": 4.47, "band_gap_eV": 0.09, "gap_is_direct": false, "least_direct_gap_eV": 0.15, "density_g_per_cm3": 6.01, "volume_Å3_per_atom": 21.77, "magnetic_order": "none", "dimensions_of_bonding": 3, "is_polar": false, "nearest_neighbours_Å": {"Ni–As": 2.47, "Ti–As": 2.47, "Ba–As": 3.44}, "neighbours": {"Ba": "8 As at 3.44 Å [BaAs₈ cube]", "Ti": "4 As at 2.47 Å and 4 Ni at 2.84 Å [TiAs₄ tetrahedron]", "Ni": "4 As at 2.47 Å and 4 Ti at 2.84 Å [NiAs₄ tetrahedron]", "As": "2 Ti at 2.47 Å, 2 Ni at 2.47 Å and 4 Ba at 3.44 Å"}, "shortest_distances_of_other_pairs_Å": {"Ba–Ti": 3.92, "Ba–Ni": 3.92}, "lowest_mixture_of_other_formulas": [{"formula": "Ti3Ni4As4", "space_group": "Pm", "share_of_atoms": 0.55, "formation_energy_eV_per_atom": -0.76, "structure_is_from": "OQMD"}, {"formula": "Ba4TiAs4", "space_group": "P-43n", "share_of_atoms": 0.45, "formation_energy_eV_per_atom": -1.359, "structure_is_from": "the Materials Project"}], "energy_above_that_mixture_meV_per_atom": -18}, "structure": {"cell": {"a": 4.02, "c": 13.472}, "sites": [["Ba", "2a", 0, 0, 0], ["Ti", "2c", 0, 0.5, 0.25], ["Ni", "2d", 0, 0.5, 0.75], ["As", "4e", 0, 0, 0.3561]], "relaxed_in": "r²SCAN", "before_relaxation": {"source": "a calculated one from the Alexandria database", "space_group": "I-4m2", "cell": {"a": 4.061, "c": 13.429}, "sites": [["Ba", "2a", 0, 0, 0], ["Ti", "2c", 0, 0.5, 0.25], ["Ni", "2d", 0, 0.5, 0.75], ["As", "4e", 0, 0, 0.3568]]}}, "notes_on_the_results": {"notes": ["With a gap as narrow as this crystal's, r²SCAN can put the wrong valley lowest, as it does in Ge.", "Through its 8 As, Ba shares faces with 4 Ba, edges with 4 Ba, 4 Ti and 4 Ni, and corners with 8 Ti and 8 Ni. Through its 4 As, Ti shares edges with 4 Ba and 4 Ni, and corners with 8 Ba and 4 Ti (Ti–As–Ti 109°). Through its 4 As, Ni shares edges with 4 Ba and 4 Ti, and corners with 8 Ba and 4 Ni (Ni–As–Ni 109°).", "The formation energy is relative to bcc Ba, ω-Ti (lower in r²SCAN than its usual form), ferromagnetic fcc Ni and black As (not its usual form).", "The relaxed crystal is itself among the listed phases, one from Alexandria.", "No lower state came from starting with parallel or opposed spins.", "The band gap is indirect, from Γ to a point near k = (0, 0, 0.36). At their nearest, the two edges' k-points lie 0.17 Å⁻¹ apart. The least direct gap lies at Γ. Here k is in the reciprocal axes of the conventional cell.", "In r²SCAN, a gap as narrow as this crystal's is often half the real one, or less."]}, "run_times": {"relaxation_and_ground_state": ["The learned potential PET-OMat, first guess at the structure, which DFT may not use (5 atoms): 10 s on 4 vCPUs (AMD EPYC).", "r²SCAN single point, 8 runs: from 6 s (5 atoms, 288 k-points, light settings) to 34 s (10 atoms, 144 k-points, spin-polarised, light settings) on 4 vCPUs (AMD EPYC), summing to 1.9 min.", "r²SCAN single point (10 atoms, 144 k-points, spin-polarised, light settings): 12 s on 16 vCPUs (AMD EPYC).", "r²SCAN relaxation (5 atoms, 400 k-points, 5 steps): 18 s on 4 vCPUs (AMD EPYC).", "r²SCAN single point with band energies, 2 runs (5 atoms, 400 k-points): 12 s (bands at 22 k-points) and 23 s (bands at 185 k-points) on 4 vCPUs (AMD EPYC).", "Together these used 15 vCPU-minutes."]}}